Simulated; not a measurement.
{"series": "A free film of a compound in the phase wurtzite (P6₃mc) with (0001) faces, 4 layers of cations thick, at its crystal's own lattice, bare", "what_changes": "the compound", "about": "These values are gathered from the members' own records, and the series may have further members that aren't given here. A pair of members is compared in the methods that have both. The methods disagree on it if two put it in opposite orders, each by more than any stated margin, and it's otherwise too close to tell if one is within that margin. Signs are counted likewise. A percentage is null where the mean size is within the margin. Agreement between methods doesn't show that they're right.", "quantities": [{"quantity": "the film's energy over the compound's usual crystal, in meV per cation", "methods_and_checks": ["Single points, in VASP unless another code is named, on r²SCAN+rVV10 structures that the learned potential PET-MAD searched, at 0 K with static nuclei. One-shot HSE06 is HSE06's energy and levels on r²SCAN+rVV10's orbitals, without self-consistency. r²SCAN+rVV10's bare surface energies, as means over Wulff shapes, against 17 measured on oxides, nearly all by calorimetry on powders: 28% off on average (our mark is 25%), and 7 are too large in size; the changes between them are 79% off (mark 50%), and 37 of 49 go the right way. This missed our marks. The measurements disagree too: monoclinic ZrO2 has 3.45 J/m² by its heat of solution (Radha et al., 2009), and 1.93 by that of adsorbing water (Drazin and Castro, 2015). r²SCAN+rVV10's shifts of the outer atoms, against 18 from diffraction on TiO2, Al2O3, MgO and ZnO: 64% off on average (our mark is 40%), and 12 are too large in size; 16 of 18 have the right sign. This missed our marks. A search with twice the effort, from another seed, found a lower form, by over 0.02 J/m², in 0 of 40 bare films that keep their phase. The largest gain was 0.00 J/m², or 0% of their mean surface energy. The records give the forms so found, but a film with no such start may have missed as much."], "members": [{"member": "AlN", "note": "It has left its phase, as it was cut, and its middle fits the layered hexagonal (P6₃/mmc) crystal.", "r²SCAN+rVV10": 643.0, "r²SCAN": 598.4, "PBEsol": 585.5, "LDA": 579.3, "one-shot HSE06": 571.7, "HSE06": 570.7}, {"member": "GaN", "note": "It has left its phase, as it was cut, and its middle fits the layered hexagonal (P6₃/mmc) crystal.", "r²SCAN+rVV10": 734.3, "r²SCAN": 677.3, "PBEsol": 627.5, "LDA": 648.5, "one-shot HSE06": 620.2, "HSE06": 619.2}, {"member": "ZnO", "note": "It has left its phase, as it was cut, and its middle fits the layered hexagonal (P6₃/mmc) crystal.", "r²SCAN+rVV10": 397.2, "r²SCAN": 356.2, "PBEsol": 320.7, "LDA": 315.9, "one-shot HSE06": 328.2, "HSE06": 328.7}], "agreement": {"margin": 3.0, "all methods": {"on_each_member's_sign": {"agree": 3, "disagree": 0}, "on_each_pair's_order": {"agree": 3, "disagree": 0}}, "r²SCAN against r²SCAN+rVV10": {"on_each_member's_sign": {"agree": 3, "disagree": 0}, "on_each_pair's_order": {"agree": 3, "disagree": 0}, "mean_difference": -47.5, "mean_absolute_difference_as_percent_of_the_mean_size": 8.0, "mean_absolute_difference_in_changes_between_members_as_percent_of_their_mean_size": 4.7}, "PBEsol against r²SCAN+rVV10": {"on_each_member's_sign": {"agree": 3, "disagree": 0}, "on_each_pair's_order": {"agree": 3, "disagree": 0}, "mean_difference": -80.3, "mean_absolute_difference_as_percent_of_the_mean_size": 13.6, "mean_absolute_difference_in_changes_between_members_as_percent_of_their_mean_size": 14.6}, "LDA against r²SCAN+rVV10": {"on_each_member's_sign": {"agree": 3, "disagree": 0}, "on_each_pair's_order": {"agree": 3, "disagree": 0}, "mean_difference": -76.9, "mean_absolute_difference_as_percent_of_the_mean_size": 13.0, "mean_absolute_difference_in_changes_between_members_as_percent_of_their_mean_size": 6.6}, "one-shot HSE06 against r²SCAN+rVV10": {"on_each_member's_sign": {"agree": 3, "disagree": 0}, "on_each_pair's_order": {"agree": 3, "disagree": 0}, "mean_difference": -84.8, "mean_absolute_difference_as_percent_of_the_mean_size": 14.3, "mean_absolute_difference_in_changes_between_members_as_percent_of_their_mean_size": 13.4}, "HSE06 against r²SCAN+rVV10": {"on_each_member's_sign": {"agree": 3, "disagree": 0}, "on_each_pair's_order": {"agree": 3, "disagree": 0}, "mean_difference": -85.3, "mean_absolute_difference_as_percent_of_the_mean_size": 14.4, "mean_absolute_difference_in_changes_between_members_as_percent_of_their_mean_size": 13.8}}}, {"quantity": "the film's gap, in eV", "methods_and_checks": ["Single points, in VASP unless another code is named, on r²SCAN+rVV10 structures that the learned potential PET-MAD searched, at 0 K with static nuclei. One-shot HSE06 is HSE06's energy and levels on r²SCAN+rVV10's orbitals, without self-consistency. The crystals' ionisation energies in HSE06, one-shot or self-consistent, against 9 from photoemission on oxides and GaN: 7% off on average (our mark is 10%), and 3 are too large in size; the changes between them are 71% off (mark 50%), and 24 of 27 go the right way. This missed our marks. A search with twice the effort, from another seed, found a lower form, by over 0.02 J/m², in 0 of 40 bare films that keep their phase. The largest gain was 0.00 J/m², or 0% of their mean surface energy. The records give the forms so found, but a film with no such start may have missed as much. One-shot gaps are wider than self-consistent ones by 10% in TiO2, 32% in CeO2, and within 5% of them in our other compounds that had both."], "members": [{"member": "AlN", "note": "It has left its phase, as it was cut, and its middle fits the layered hexagonal (P6₃/mmc) crystal.", "r²SCAN+rVV10": 4.53, "one-shot HSE06": 5.11, "HSE06": 5.08}, {"member": "GaN", "note": "It has left its phase, as it was cut, and its middle fits the layered hexagonal (P6₃/mmc) crystal.", "r²SCAN+rVV10": 2.76, "one-shot HSE06": 3.63, "HSE06": 3.64}, {"member": "ZnO", "note": "It has left its phase, as it was cut, and its middle fits the layered hexagonal (P6₃/mmc) crystal.", "r²SCAN+rVV10": 1.64, "one-shot HSE06": 3.11, "HSE06": 3.01}], "agreement": {"margin": 0.05, "all methods": {"on_each_member's_sign": {"agree": 3, "disagree": 0}, "on_each_pair's_order": {"agree": 3, "disagree": 0}}, "one-shot HSE06 against r²SCAN+rVV10": {"on_each_member's_sign": {"agree": 3, "disagree": 0}, "on_each_pair's_order": {"agree": 3, "disagree": 0}, "mean_difference": 0.973, "mean_absolute_difference_as_percent_of_the_mean_size": 32.7, "mean_absolute_difference_in_changes_between_members_as_percent_of_their_mean_size": 30.8}, "HSE06 against r²SCAN+rVV10": {"on_each_member's_sign": {"agree": 3, "disagree": 0}, "on_each_pair's_order": {"agree": 3, "disagree": 0}, "mean_difference": 0.933, "mean_absolute_difference_as_percent_of_the_mean_size": 31.4, "mean_absolute_difference_in_changes_between_members_as_percent_of_their_mean_size": 28.4}}}, {"quantity": "the vacuum's level beside the polarisation's negative face, over that beside its positive one, in eV", "methods_and_checks": ["Single points, in VASP unless another code is named, on r²SCAN+rVV10 structures that the learned potential PET-MAD searched, at 0 K with static nuclei. One-shot HSE06 is HSE06's energy and levels on r²SCAN+rVV10's orbitals, without self-consistency. It hasn't been checked against measurements. A search with twice the effort, from another seed, found a lower form, by over 0.02 J/m², in 0 of 40 bare films that keep their phase. The largest gain was 0.00 J/m², or 0% of their mean surface energy. The records give the forms so found, but a film with no such start may have missed as much."], "members": [{"member": "AlN", "note": "It has left its phase, as it was cut, and its middle fits the layered hexagonal (P6₃/mmc) crystal.", "r²SCAN+rVV10": 0.02, "r²SCAN": 0.02, "PBEsol": 0.02, "LDA": 0.02}, {"member": "GaN", "note": "It has left its phase, as it was cut, and its middle fits the layered hexagonal (P6₃/mmc) crystal.", "r²SCAN+rVV10": -0.01, "r²SCAN": -0.01, "PBEsol": -0.01, "LDA": -0.01}, {"member": "ZnO", "note": "It has left its phase, as it was cut, and its middle fits the layered hexagonal (P6₃/mmc) crystal.", "r²SCAN+rVV10": 0.0, "r²SCAN": 0.0, "PBEsol": 0.0, "LDA": 0.0}], "agreement": {"margin": 0.05, "all methods": {"on_each_member's_sign": {"agree": 0, "disagree": 0, "too_close_to_tell": 3}, "on_each_pair's_order": {"agree": 0, "disagree": 0, "too_close_to_tell": 3}}, "r²SCAN against r²SCAN+rVV10": {"on_each_member's_sign": {"agree": 0, "disagree": 0, "too_close_to_tell": 3}, "on_each_pair's_order": {"agree": 0, "disagree": 0, "too_close_to_tell": 3}, "mean_difference": 0.0, "mean_absolute_difference_as_percent_of_the_mean_size": null, "mean_absolute_difference_in_changes_between_members_as_percent_of_their_mean_size": null}, "PBEsol against r²SCAN+rVV10": {"on_each_member's_sign": {"agree": 0, "disagree": 0, "too_close_to_tell": 3}, "on_each_pair's_order": {"agree": 0, "disagree": 0, "too_close_to_tell": 3}, "mean_difference": 0.0, "mean_absolute_difference_as_percent_of_the_mean_size": null, "mean_absolute_difference_in_changes_between_members_as_percent_of_their_mean_size": null}, "LDA against r²SCAN+rVV10": {"on_each_member's_sign": {"agree": 0, "disagree": 0, "too_close_to_tell": 3}, "on_each_pair's_order": {"agree": 0, "disagree": 0, "too_close_to_tell": 3}, "mean_difference": 0.0, "mean_absolute_difference_as_percent_of_the_mean_size": null, "mean_absolute_difference_in_changes_between_members_as_percent_of_their_mean_size": null}}}]}